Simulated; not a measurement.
{"series": "Exchange of X in SiX4 with H2S, in the gas", "what_changes": "the ligand X", "about": "These values are gathered from the members' own records, and the series may have further members that aren't given here. A pair of members is compared in the methods that have both. The methods disagree on it if two put it in opposite orders, each by more than any stated margin, and it's otherwise too close to tell if one is within that margin. Signs are counted likewise. A percentage is null where the mean size is within the margin. Agreement between methods doesn't show that they're right.", "quantities": [{"quantity": "the reaction's enthalpy at 298 K, in kJ/mol", "methods_and_checks": ["Single points, in Gaussian bases, on PBE0-D3(BJ) structures, with shared vibrational and spin–orbit terms. CCSD(T) is in a triple-zeta basis, with MP2's correction to quadruple zeta. A member may never have been made. The check that follows covers only the members that are marked as within it. On 30 measured exchange enthalpies (nearly all the mean, per ligand, of replacing all of a centre's halides, methyls or hydrides with HF or water), ωB97M-V is off by a mean of 5 kJ/mol (11%), and passes the marks that were set beforehand."], "members": [{"member": "SiH4 (X = H)", "ωB97M-V": -35.4, "PBE0-D3(BJ)": -38.3, "r²SCAN-D4": -41.3, "ωB97M(2)": -34.5, "CCSD(T)": -35.5}, {"member": "SiMe4 (X = Me)", "ωB97M-V": -64.6, "PBE0-D3(BJ)": -68.6, "r²SCAN-D4": -69.4, "ωB97M(2)": -66.0, "CCSD(T)": -65.4}, {"member": "SiEt4 (X = Et)", "ωB97M-V": -69.6, "PBE0-D3(BJ)": -74.4, "r²SCAN-D4": -75.3, "ωB97M(2)": -71.5, "CCSD(T)": -69.9}, {"member": "SiF4 (X = F)", "ωB97M-V": 89.1, "PBE0-D3(BJ)": 79.9, "r²SCAN-D4": 91.0, "ωB97M(2)": 89.8, "CCSD(T)": 96.0}, {"member": "SiCl4 (X = Cl)", "ωB97M-V": 33.3, "PBE0-D3(BJ)": 28.1, "r²SCAN-D4": 31.8, "ωB97M(2)": 32.1, "CCSD(T)": 32.3}, {"member": "SiBr4 (X = Br)", "ωB97M-V": 25.8, "PBE0-D3(BJ)": 23.2, "r²SCAN-D4": 24.3, "ωB97M(2)": 27.1, "CCSD(T)": 25.7}, {"member": "SiI4 (X = I)", "ωB97M-V": 16.4, "PBE0-D3(BJ)": 17.9, "r²SCAN-D4": 15.6, "ωB97M(2)": 19.6, "CCSD(T)": 18.0}, {"member": "Si(NMe2)4 (X = NMe2, dimethylamido)", "ωB97M-V": 7.0, "PBE0-D3(BJ)": -3.0, "r²SCAN-D4": 1.0, "ωB97M(2)": 4.8, "CCSD(T)": 6.8}, {"member": "Si(NEtMe)4 (X = NEtMe, ethylmethylamido)", "ωB97M-V": 7.4, "PBE0-D3(BJ)": -3.6, "r²SCAN-D4": -0.6, "ωB97M(2)": 4.3}, {"member": "Si(NEt2)4 (X = NEt2, diethylamido)", "ωB97M-V": 2.1, "PBE0-D3(BJ)": -15.1, "r²SCAN-D4": -8.8, "ωB97M(2)": -2.5}, {"member": "Si(OMe)4 (X = OMe, methoxo)", "ωB97M-V": 57.6, "PBE0-D3(BJ)": 47.1, "r²SCAN-D4": 55.4, "ωB97M(2)": 56.5, "CCSD(T)": 60.4}, {"member": "Si(OEt)4 (X = OEt, ethoxo)", "ωB97M-V": 59.8, "PBE0-D3(BJ)": 48.9, "r²SCAN-D4": 56.6, "ωB97M(2)": 57.4, "CCSD(T)": 61.9}, {"member": "Si(OiPr)4 (X = OiPr, isopropoxo)", "ωB97M-V": 62.0, "PBE0-D3(BJ)": 50.7, "r²SCAN-D4": 58.6, "ωB97M(2)": 60.2, "CCSD(T)": 64.2}, {"member": "Si(OtBu)4 (X = OtBu, tert-butoxo)", "ωB97M-V": 68.3, "PBE0-D3(BJ)": 54.3, "r²SCAN-D4": 63.0, "ωB97M(2)": 64.2}], "agreement": {"margin": 4.0, "all methods": {"on_each_member's_sign": {"agree": 11, "disagree": 0, "too_close_to_tell": 3}, "on_each_pair's_order": {"agree": 86, "disagree": 0, "too_close_to_tell": 5}}, "PBE0-D3(BJ) against ωB97M-V": {"on_each_member's_sign": {"agree": 11, "disagree": 0, "too_close_to_tell": 3}, "on_each_pair's_order": {"agree": 86, "disagree": 0, "too_close_to_tell": 5}, "mean_difference": -8.01, "mean_absolute_difference_as_percent_of_the_mean_size": 19.2, "mean_absolute_difference_in_changes_between_members_as_percent_of_their_mean_size": 10.5}, "r²SCAN-D4 against ωB97M-V": {"on_each_member's_sign": {"agree": 11, "disagree": 0, "too_close_to_tell": 3}, "on_each_pair's_order": {"agree": 87, "disagree": 0, "too_close_to_tell": 4}, "mean_difference": -4.09, "mean_absolute_difference_as_percent_of_the_mean_size": 10.2, "mean_absolute_difference_in_changes_between_members_as_percent_of_their_mean_size": 6.6}, "ωB97M(2) against ωB97M-V": {"on_each_member's_sign": {"agree": 13, "disagree": 0, "too_close_to_tell": 1}, "on_each_pair's_order": {"agree": 86, "disagree": 0, "too_close_to_tell": 5}, "mean_difference": -1.26, "mean_absolute_difference_as_percent_of_the_mean_size": 5.0, "mean_absolute_difference_in_changes_between_members_as_percent_of_their_mean_size": 4.4}, "CCSD(T) against ωB97M-V": {"on_each_member's_sign": {"agree": 11, "disagree": 0}, "on_each_pair's_order": {"agree": 52, "disagree": 0, "too_close_to_tell": 3}, "mean_difference": 1.19, "mean_absolute_difference_as_percent_of_the_mean_size": 3.5, "mean_absolute_difference_in_changes_between_members_as_percent_of_their_mean_size": 4.0}}}, {"quantity": "the saddle point's enthalpy over the separate reactants at 298 K, in kJ/mol", "methods_and_checks": ["Single points, in Gaussian bases, on PBE0-D3(BJ) structures, with shared vibrational and spin–orbit terms. CCSD(T) is in a triple-zeta basis, with MP2's correction to quadruple zeta. A member may never have been made. The check that follows covers only the members that are marked as within it. A check on 9 measured activation energies (of β-hydride elimination from alkyls of B, Al and Ga, and of the decay of SiH4, Si2H6 and GeH4) missed its marks, as only 5 gave a saddle in PBE0. With ωB97M-V added for such saddles, 9 of the same cases give one, and ωB97M-V is off by a mean of 10 kJ/mol (6.3%), and most on Si2H6, whose saddle lies under its products. Its changes between like molecules are 83% off, and too few are clear for a verdict. Any complex of the two reactants isn't calculated here. Where a Lewis acid meets a base such as NH3 or H2O, the barrier from their complex can be higher by 100 kJ/mol or more."], "members": [{"member": "SiH4 (X = H)", "ωB97M-V": 205.2, "PBE0-D3(BJ)": 179.3, "r²SCAN-D4": 177.1, "ωB97M(2)": 213.3, "CCSD(T)": 211.6}, {"member": "SiMe4 (X = Me)", "ωB97M-V": 216.6, "PBE0-D3(BJ)": 198.8, "r²SCAN-D4": 197.5, "ωB97M(2)": 223.5, "CCSD(T)": 223.4}, {"member": "SiEt4 (X = Et)", "ωB97M-V": 207.5, "PBE0-D3(BJ)": 190.8, "r²SCAN-D4": 189.3, "ωB97M(2)": 212.4, "CCSD(T)": 212.4}, {"member": "SiF4 (X = F)", "ωB97M-V": 165.1, "PBE0-D3(BJ)": 150.0, "r²SCAN-D4": 148.0, "ωB97M(2)": 174.0, "CCSD(T)": 184.9}, {"member": "SiCl4 (X = Cl)", "ωB97M-V": 161.9, "PBE0-D3(BJ)": 137.9, "r²SCAN-D4": 139.9, "ωB97M(2)": 168.3, "CCSD(T)": 169.1}, {"member": "SiBr4 (X = Br)", "ωB97M-V": 149.2, "PBE0-D3(BJ)": 124.2, "r²SCAN-D4": 126.8, "ωB97M(2)": 153.2, "CCSD(T)": 152.9}, {"member": "SiI4 (X = I)", "ωB97M-V": 138.7, "PBE0-D3(BJ)": 114.3, "r²SCAN-D4": 118.5, "ωB97M(2)": 141.6, "CCSD(T)": 140.3}, {"member": "Si(NEt2)4 (X = NEt2, diethylamido)", "ωB97M-V": 175.6, "PBE0-D3(BJ)": 164.6, "r²SCAN-D4": 171.7, "ωB97M(2)": 177.7}, {"member": "Si(OMe)4 (X = OMe, methoxo)", "ωB97M-V": 124.7, "PBE0-D3(BJ)": 111.6, "r²SCAN-D4": 114.0, "ωB97M(2)": 128.7, "CCSD(T)": 131.5}, {"member": "Si(OEt)4 (X = OEt, ethoxo)", "ωB97M-V": 121.1, "PBE0-D3(BJ)": 108.7, "r²SCAN-D4": 109.7, "ωB97M(2)": 124.9, "CCSD(T)": 127.8}, {"member": "Si(OiPr)4 (X = OiPr, isopropoxo)", "ωB97M-V": 120.9, "PBE0-D3(BJ)": 109.0, "r²SCAN-D4": 112.7, "ωB97M(2)": 126.1}, {"member": "Si(OtBu)4 (X = OtBu, tert-butoxo)", "note": "PBE0-D3(BJ) gave no saddle here that could be followed down to both sides, so for this barrier the structures and vibrations of the saddle and the reactants are ωB97M-V's.", "ωB97M-V": 166.6, "PBE0-D3(BJ)": 156.4, "r²SCAN-D4": 161.8, "ωB97M(2)": 171.3}], "agreement": {"margin": 4.0, "all methods": {"on_each_member's_sign": {"agree": 12, "disagree": 0}, "on_each_pair's_order": {"agree": 57, "disagree": 0, "too_close_to_tell": 9}}, "PBE0-D3(BJ) against ωB97M-V": {"on_each_member's_sign": {"agree": 12, "disagree": 0}, "on_each_pair's_order": {"agree": 59, "disagree": 0, "too_close_to_tell": 7}, "mean_difference": -17.3, "mean_absolute_difference_as_percent_of_the_mean_size": 10.6, "mean_absolute_difference_in_changes_between_members_as_percent_of_their_mean_size": 17.5}, "r²SCAN-D4 against ωB97M-V": {"on_each_member's_sign": {"agree": 12, "disagree": 0}, "on_each_pair's_order": {"agree": 60, "disagree": 0, "too_close_to_tell": 6}, "mean_difference": -15.5, "mean_absolute_difference_as_percent_of_the_mean_size": 9.5, "mean_absolute_difference_in_changes_between_members_as_percent_of_their_mean_size": 22.5}, "ωB97M(2) against ωB97M-V": {"on_each_member's_sign": {"agree": 12, "disagree": 0}, "on_each_pair's_order": {"agree": 58, "disagree": 0, "too_close_to_tell": 8}, "mean_difference": 5.16, "mean_absolute_difference_as_percent_of_the_mean_size": 3.2, "mean_absolute_difference_in_changes_between_members_as_percent_of_their_mean_size": 6.0}, "CCSD(T) against ωB97M-V": {"on_each_member's_sign": {"agree": 9, "disagree": 0}, "on_each_pair's_order": {"agree": 33, "disagree": 0, "too_close_to_tell": 3}, "mean_difference": 7.1, "mean_absolute_difference_as_percent_of_the_mean_size": 4.3, "mean_absolute_difference_in_changes_between_members_as_percent_of_their_mean_size": 11.2}}}]}